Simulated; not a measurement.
{"formula": "CuAlS2", "space_group": "I-42d", "property": "the elastic constants, and the bulk, shear and Young's moduli", "method": {"name": "small strains, starting from the crystal as relaxed in rVV10", "program": "VASP 6.6.1", "run_in": "rVV10", "as_run": ["VASP strained the relaxed crystal, in rVV10."], "in_general": "The cell is strained slightly along each independent direction, its atoms are relaxed, and the elastic constants are read from the stresses, in the ground state's own method and magnetic order. The moduli are Hill's means for a dense polycrystal at 0 K. They say how a perfect crystal gives at first, and nothing of when it yields or breaks. Our DFT code, VASP or ABINIT gives the forces and stresses, and our own scripts fit the constants to them. Outside our DFT code they also relax the atoms, and they correct VASP's stress for its cutoff."}, "notes": ["VASP strained the relaxed crystal, in rVV10."], "values": {"bulk_modulus_in_GPa": 80, "shear_modulus_in_GPa": 35, "Young's_modulus_in_GPa": 92}, "structure": {"cell": {"a": 5.358, "c": 10.583}, "sites": [["Cu", "4a", 0, 0, 0], ["Al", "4b", 0, 0, 0.5], ["S", "8d", 0.2586, 0.25, 0.125]], "relaxed_in": "rVV10", "starting_structure": "a measured one from the Crystallography Open Database"}, "notes_on_the_results": {"notes": ["Elastic constants in GPa (atoms relaxed under strains of about 1%, x along a and y in the plane of a and b): C₁₁ = 108, C₁₂ = 63.6, C₁₃ = 66.7, C₃₃ = 112, C₄₄ = 48.2, C₆₆ = 47.8.", "A polycrystal, by Hill's mean: bulk modulus 80.1 GPa, shear modulus 35.0 GPa, Young's modulus 91.5 GPa, Poisson's ratio 0.31."]}, "run_times": {"this_calculation": ["The learned potential PET-OMat, finite-difference Hessian to precondition DFT's relaxation, 4 runs (8 atoms): 7 to 9 s each on 4 vCPUs (AMD EPYC), summing to 32 s.", "VASP, rVV10 relaxation in a fixed cell for the elastic constants, 4 runs (8 atoms, 147 k-points): from 64 s (2 steps) to 2.2 min (3 steps) on 16 vCPUs, summing to 6.8 min.", "Together these used 1.8 vCPU-hours."]}}